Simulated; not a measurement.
{"material": "Cd(0001) on CaMoO₄(001) (scheelite structure)", "family": "metal films on oxides and halides", "design": {"metal": "Cd(0001)", "substrate": "CaMoO4(001)"}, "interface": "Cd(0001) on CaMoO₄(001) (scheelite structure)", "metal_structure": "hcp", "model": "A clean film on a clean face, at 0 K. It is strained to a common cell with at least six of its atoms to a layer, and never to a smaller one or a multiple of that, even where the two lattices match, so it usually meets the face at many different sites. The work of adhesion is the work to part them, or twice the metal's surface energy if that is less. The contact angle follows from it by the Young–Dupré equation.", "method": "r²SCAN+rVV10 with PAW at 450 eV, in the DFT code. The learned potential PET-MAD searched for the face's reconstruction and the film's placing, and DFT relaxed the lowest that it found, with the ceramic's lower half held and the film's outer layers rigid. There is no dipole correction. Each material's crystal and surface energy, and an insulator's band edges, were calculated once beforehand, and aren't among this design's timed runs.", "check_against_measurements": {"summary": "The work of adhesion was compared with published wetting, mostly read at second hand (Harding 1970, Ogino 1973, Li 1992, Gladkikh 2015, and others). Nearly all is of liquid drops, whose works were divided by 0.78, the median ratio of the liquids' measured tensions to the calculated surface energies. On 46 pairs, changes were 0.73 J/m² off, against 0.84 for predicting none, but changes of substrate alone were no better than predicting none, and Fe, Co and Ni on silica came out about 1 J/m² too low. So the least change is supported only for a change of metal. A single contact angle, fitted to all pairs, does better, at 0.60. Pairs that reacted in the laboratory were left out, though some are allowed here, such as Ti on MgO. The angle was not scored, and the height and the barrier are unchecked. Three pairs that were found later, on Y₂O₃ and BaTiO₃, were missed by 0.4 to 0.6 J/m², and leave those figures nearly as they are. Only 16 of the listed crystals were compared, so the rest are unchecked, as are films of Sb, Bi and compounds.", "properties": {"work of adhesion": {"bar": "missed, with an error in a change of 0.73 J/m² where at most 0.45 was allowed, and 73% of signs right where 80% were needed", "least_change_taken_as_resolved": "0.8 J/m²"}}, "failed": {"a work of adhesion's change between two substrates": "an error in a change of 0.68 J/m², against a bar of 0.45 and 0.60 for predicting no change"}}, "known_limit": "The work to part is the strained film's, while the metal's surface energy is the unstrained one. The contact angle, the cap on the work of adhesion and any interface energy therefore mix the two, and may be biased where the strain changes the film's area by over 5%, as it does in this cell. The size of that bias wasn't calculated.", "warnings": ["A barrier below about 1 eV may be no barrier at all, since r²SCAN's Fermi level stops near its own conduction edge, which lies up to 0.8 eV below HSE06's.", "There is no Hubbard U, and no spin unless the metal is a magnet, so electrons that pass to the oxide's cations are poorly described."], "work_of_adhesion_J_per_m2": 0.39, "work_to_part_J_per_m2": 0.39, "work_to_part_before_sides_relax_J_per_m2": 0.41, "work_to_part_by_PET_MAD_J_per_m2": 0.24, "given_back_as_sides_relax_J_per_m2": {"film": 0.01, "ceramic": 0.02}, "contact_angle_degrees": 99, "metal_surface_energy_J_per_m2": 0.46, "ceramic_surface_energy_mean_of_both_faces_J_per_m2": 0.72, "first_layer_above_highest_ceramic_atom_angstrom": 2.67, "first_layer_to_nearest_ceramic_atom": {"Cd–O": {"least_angstrom": 2.58, "mean_angstrom": 3.08, "film_atoms": 10, "film_atoms_near_the_least": 4, "near_means_within_angstrom": 0.35}, "Cd–Ca": {"least_angstrom": 3.9, "mean_angstrom": 4.16, "film_atoms": 10, "film_atoms_near_the_least": 6, "near_means_within_angstrom": 0.35}, "Cd–Mo": {"least_angstrom": 3.89, "mean_angstrom": 4.21, "film_atoms": 10, "film_atoms_near_the_least": 6, "near_means_within_angstrom": 0.35}}, "in_the_top_angstrom_of_a_cell_of_the_bare_face": "2 O and 1 Mo", "area_angstrom2": 81.2, "film_principal_strains": [0.0513, 0.0116], "angle_as_laid_between_film_shortest_in_plane_bond_and_face_shortest_repeat_degrees": 0.0, "k_mesh": [5, 2, 1], "electron_barrier_with_HSE06_edges_eV": 0.52, "ceramic_HSE06_gap_on_its_mesh_eV": 4.86, "barrier_range_over_the_middle_atoms_eV": 0.17, "barrier_definition": "The bulk's HSE06 conduction edge, lined up on the electrostatic potential at the slab's middle atoms, less the slab's r²SCAN+rVV10 Fermi level. The range is the span of those atoms' line-ups. That span is between single sites of a thin, relaxed slab, and isn't the mean's error. In 173 test designs the innermost atoms alone moved the mean by at most about 0.25 eV.", "bulk_HSE06_and_r2SCAN_edges_seconds_on_16_CPUs": 61, "crystals": ["CaMoO₄ is indexed in I41/a, with a = 5.202 Å, c = 11.306 Å, as DFT relaxed it. It started from the Crystallography Open Database's entry 1570754, which PET-MAD relaxed first."], "structure_relaxed_by_PET_MAD": {"cell_angstrom": [[5.202, 0.0, 0.0], [0.0, 15.606, 0.0], [0.0, 0.0, 32.516]], "elements": ["O", "O", "O", "O", "O", "O", "Ca", "Ca", "Ca", "Mo", "Mo", "Mo", "O", "O", "O", "O", "O", "O", "O", "O", "O", "O", "O", "O", "Ca", "Ca", "Ca", "Mo", "Mo", "Mo", "O", "O", "O", "O", "O", "O", "O", "O", "O", "O", "O", "O", "Ca", "Ca", "Ca", "Mo", "Mo", "Mo", "O", "O", "O", "O", "O", "O", "O", "O", "O", "O", "O", "O", "Ca", "Ca", "Ca", "Mo", "Mo", "Mo", "O", "O", "O", "O", "O", "O", "Cd", "Cd", "Cd", "Cd", "Cd", "Cd", "Cd", "Cd", "Cd", "Cd", "Cd", "Cd", "Cd", "Cd", "Cd", "Cd", "Cd", "Cd", "Cd", "Cd", "Cd", "Cd", "Cd", "Cd", "Cd", "Cd", "Cd", "Cd", "Cd", "Cd", "Cd", "Cd", "Cd", "Cd", "Cd", "Cd", "Cd", "Cd", "Cd", "Cd"], "positions_angstrom": [[0.867, 3.76, 5.501], [0.867, 8.962, 5.501], [0.867, 14.164, 5.501], [4.338, 1.443, 5.5], [4.338, 6.645, 5.5], [4.338, 11.847, 5.5], [2.602, -0.0, 6.517], [2.602, 5.202, 6.517], [2.602, 10.404, 6.517], [0.002, 2.601, 6.484], [0.002, 7.803, 6.484], [0.002, 13.005, 6.484], [3.912, 3.489, 7.385], [3.912, 8.691, 7.385], [3.912, 13.893, 7.385], [1.293, 1.712, 7.385], [1.293, 6.914, 7.385], [1.293, 12.116, 7.385], [1.252, 4.361, 8.304], [1.252, 9.563, 8.304], [1.252, 14.765, 8.304], [3.952, 0.84, 8.304], [3.952, 6.042, 8.304], [3.952, 11.244, 8.304], [2.602, 2.601, 9.239], [2.602, 7.803, 9.239], [2.602, 13.005, 9.239], [0.001, 15.606, 9.254], [0.001, 5.202, 9.254], [0.001, 10.404, 9.254], [4.408, 3.94, 10.218], [4.408, 9.142, 10.218], [4.408, 14.344, 10.218], [0.794, 1.262, 10.218], [0.794, 6.464, 10.218], [0.794, 11.666, 10.218], [3.396, 1.262, 11.189], [3.399, 6.458, 11.201], [3.405, 11.655, 11.182], [1.8, 3.946, 11.198], [1.804, 9.142, 11.186], [1.796, 14.353, 11.182], [-0.006, 2.595, 12.082], [0.003, 7.802, 12.081], [-0.002, 13.002, 12.076], [2.593, 15.608, 12.134], [2.6, 5.201, 12.149], [2.608, 10.399, 12.133], [3.848, 4.353, 13.114], [3.855, 9.552, 13.103], [3.843, 14.757, 13.089], [1.346, 0.844, 13.108], [1.35, 6.043, 13.118], [1.358, 11.249, 13.09], [1.294, 3.461, 14.072], [1.324, 8.684, 14.055], [1.295, 13.86, 14.05], [3.876, 1.715, 14.064], [3.898, 6.931, 14.076], [3.899, 12.141, 14.049], [5.184, 15.575, 14.841], [5.196, 5.194, 14.866], [5.212, 10.425, 14.838], [2.581, 2.576, 14.951], [2.614, 7.824, 14.949], [2.596, 12.998, 14.935], [1.716, 1.404, 15.97], [1.748, 6.681, 15.973], [1.757, 11.812, 15.936], [3.437, 3.731, 15.968], [3.484, 8.994, 15.964], [3.434, 14.18, 15.938], [6.549, 16.894, 18.477], [9.14, 15.336, 18.781], [6.528, 20.002, 18.909], [9.154, 18.478, 18.74], [6.489, 23.112, 18.697], [9.123, 21.593, 18.91], [6.491, 26.269, 18.757], [9.081, 24.705, 18.467], [6.525, 29.404, 18.877], [9.124, 27.806, 18.874], [7.435, 18.417, 21.492], [10.048, 16.89, 21.521], [7.421, 21.593, 21.551], [10.025, 19.999, 21.587], [7.443, 24.692, 21.445], [10.037, 23.168, 21.528], [7.42, 27.799, 21.533], [10.028, 26.228, 21.554], [7.433, 15.355, 21.513], [10.026, 29.383, 21.57], [6.515, 16.889, 24.23], [9.116, 15.328, 24.23], [6.515, 20.01, 24.23], [9.116, 18.45, 24.23], [6.515, 23.132, 24.23], [9.116, 21.571, 24.23], [6.515, 26.253, 24.23], [9.116, 24.692, 24.23], [6.515, 29.374, 24.23], [9.116, 27.813, 24.23], [7.382, 18.45, 27.016], [9.983, 16.889, 27.016], [7.382, 21.571, 27.016], [9.983, 20.01, 27.016], [7.382, 24.692, 27.016], [9.983, 23.132, 27.016], [7.382, 27.813, 27.016], [9.983, 26.253, 27.016], [7.382, 15.328, 27.016], [9.983, 29.374, 27.016]]}, "structure_relaxed_by_DFT": {"cell_angstrom": [[5.202, 0.0, 0.0], [0.0, 15.606, 0.0], [0.0, 0.0, 32.516]], "elements": ["O", "O", "O", "O", "O", "O", "Ca", "Ca", "Ca", "Mo", "Mo", "Mo", "O", "O", "O", "O", "O", "O", "O", "O", "O", "O", "O", "O", "Ca", "Ca", "Ca", "Mo", "Mo", "Mo", "O", "O", "O", "O", "O", "O", "O", "O", "O", "O", "O", "O", "Ca", "Ca", "Ca", "Mo", "Mo", "Mo", "O", "O", "O", "O", "O", "O", "O", "O", "O", "O", "O", "O", "Ca", "Ca", "Ca", "Mo", "Mo", "Mo", "O", "O", "O", "O", "O", "O", "Cd", "Cd", "Cd", "Cd", "Cd", "Cd", "Cd", "Cd", "Cd", "Cd", "Cd", "Cd", "Cd", "Cd", "Cd", "Cd", "Cd", "Cd", "Cd", "Cd", "Cd", "Cd", "Cd", "Cd", "Cd", "Cd", "Cd", "Cd", "Cd", "Cd", "Cd", "Cd", "Cd", "Cd", "Cd", "Cd", "Cd", "Cd", "Cd", "Cd"], "positions_angstrom": [[0.867, 3.76, 5.501], [0.867, 8.962, 5.501], [0.867, 14.164, 5.501], [4.338, 1.443, 5.5], [4.338, 6.645, 5.5], [4.338, 11.847, 5.5], [2.602, -0.0, 6.517], [2.602, 5.202, 6.517], [2.602, 10.404, 6.517], [0.002, 2.601, 6.484], [0.002, 7.803, 6.484], [0.002, 13.005, 6.484], [3.912, 3.489, 7.385], [3.912, 8.691, 7.385], [3.912, 13.893, 7.385], [1.293, 1.712, 7.385], [1.293, 6.914, 7.385], [1.293, 12.116, 7.385], [1.252, 4.361, 8.304], [1.252, 9.563, 8.304], [1.252, 14.765, 8.304], [3.952, 0.84, 8.304], [3.952, 6.042, 8.304], [3.952, 11.244, 8.304], [2.602, 2.601, 9.239], [2.602, 7.803, 9.239], [2.602, 13.005, 9.239], [0.001, 15.606, 9.254], [0.001, 5.202, 9.254], [0.001, 10.404, 9.254], [4.408, 3.94, 10.218], [4.408, 9.142, 10.218], [4.408, 14.344, 10.218], [0.794, 1.262, 10.218], [0.794, 6.464, 10.218], [0.794, 11.666, 10.218], [3.402, 1.239, 11.126], [3.402, 6.438, 11.145], [3.406, 11.634, 11.123], [1.798, 3.965, 11.145], [1.798, 9.166, 11.124], [1.795, 14.374, 11.124], [-0.005, 2.602, 12.088], [0.004, 7.801, 12.087], [-0.001, 13.006, 12.076], [2.597, 15.609, 12.108], [2.6, 5.202, 12.128], [2.602, 10.401, 12.106], [3.84, 4.337, 13.08], [3.844, 9.531, 13.056], [3.84, 14.738, 13.046], [1.356, 0.873, 13.058], [1.36, 6.068, 13.08], [1.36, 11.276, 13.044], [1.29, 3.502, 13.957], [1.316, 8.725, 13.918], [1.298, 13.905, 13.923], [3.886, 1.684, 13.926], [3.909, 6.904, 13.959], [3.899, 12.106, 13.921], [5.191, 15.588, 14.845], [5.2, 5.203, 14.886], [5.21, 10.425, 14.841], [2.585, 2.574, 14.805], [2.615, 7.838, 14.802], [2.598, 13.004, 14.796], [1.725, 1.42, 15.828], [1.744, 6.734, 15.855], [1.752, 11.851, 15.812], [3.448, 3.686, 15.853], [3.475, 8.993, 15.822], [3.445, 14.154, 15.815], [6.521, 16.893, 18.369], [9.124, 15.332, 18.52], [6.517, 19.995, 18.644], [9.133, 18.464, 18.474], [6.496, 23.106, 18.441], [9.121, 21.582, 18.644], [6.506, 26.252, 18.516], [9.109, 24.689, 18.372], [6.512, 29.396, 18.634], [9.123, 27.799, 18.637], [7.419, 18.431, 21.23], [10.028, 16.897, 21.248], [7.405, 21.587, 21.236], [10.006, 20.0, 21.267], [7.426, 24.69, 21.197], [10.025, 23.156, 21.235], [7.4, 27.798, 21.24], [10.016, 26.231, 21.267], [7.418, 15.356, 21.226], [10.005, 29.386, 21.255], [6.526, 16.891, 23.859], [9.127, 15.331, 23.859], [6.526, 20.013, 23.859], [9.127, 18.452, 23.859], [6.526, 23.134, 23.859], [9.127, 21.573, 23.859], [6.526, 26.255, 23.859], [9.127, 24.694, 23.859], [6.526, 29.376, 23.859], [9.127, 27.816, 23.859], [7.393, 18.452, 26.645], [9.994, 16.891, 26.645], [7.393, 21.573, 26.645], [9.994, 20.013, 26.645], [7.393, 24.694, 26.645], [9.994, 23.134, 26.645], [7.393, 27.816, 26.645], [9.994, 26.255, 26.645], [7.393, 15.331, 26.645], [9.994, 29.376, 26.645]]}, "run_times": ["search of a film's placings with PET-MAD (112 atoms): 66 s on 16 vCPUs (Intel Xeon).", "r²SCAN+rVV10 relaxation of a slab, 5 runs (40 to 112 atoms): 50 to 933 s each on 16 vCPUs (AMD EPYC).", "r²SCAN+rVV10 levels of a slab (112 atoms): 136 s on 16 vCPUs (AMD EPYC)."]}